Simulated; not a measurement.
{"formula": "KCuThS3", "space_group": "Cmcm", "property": "orbital make-up of the electronic states", "method": {"name": "r²SCAN, with Löwdin's projections of the states", "program": "our DFT code", "known_error": "In our tests on 61 crystals, our DFT code and VASP agreed within 0.05 eV on a centre and 1 point on a share nine times in ten, but another choice of orbitals often changes a share by 10 to 60% of itself, and typically moves a centre by 0.1 eV, or by 0.3 for an early metal's d and 0.7 for a metal's p."}, "notes": ["Our DFT code projects the states on free atoms' orbitals, made orthogonal by Löwdin's method, and our own script averages over energy, so counts and shares are approximate.", "A shell's centre is the mean energy of the middle 80% of its filled states, over all its element's atoms, and its marks are the means around their 10% and 90% points. Its count includes its share of the bonds, so a formally empty shell has one too.", "Energies are from the valence-band top, and states are counted down to −12 eV, or −17 for K 3p, Th 6d and S 3p. A shell may have gaps between its marks, so its centre is a mean and needn't be a level. Weight in a distant band can pull a mark far out, and the centre too.", "The shares of the highest filled and the lowest empty state are means over any states that are degenerate with them. Those within 0.3 eV can differ, since a flatter band nearby can outweigh that state.", "In reality the 5f states of Th are much changed by spin–orbit coupling and by correlation, which are left out, so their figures are only a rough guide.", "The rest of the states lies in shells that aren't named, such as most elements' outer s, or in no orbital, as between the atoms. Most metals' empty p shells aren't projected on, so their neighbours' counts and shares take in part of that weight.", "The d shell of Th is wide enough to take in part of the neighbours' states, so its weight in the filled states can be too high.", "The f shell of Th is empty in the free atom, so its count is mixed in from other states, and its weight in the filled states depends much on the projection.", "r²SCAN puts the empty f levels of Th too low, so their share of the lowest empty states can be too high.", "These states are calculated without spin–orbit coupling, which would split Th 5f and Th 6d.", "The remaining notes are on the crystal's structure and ground state.", "r²SCAN puts Cu's and Ag's filled d levels too high, so such a compound's gap is typically 0.6 to 1.1 eV too narrow, and can close."], "values": {"filled_shells": {"K 3p": {"electrons_per_atom": 6.0, "centre_eV": -13.41, "lower_mark_eV": -13.5, "upper_mark_eV": -13.2}, "Cu 3d": {"electrons_per_atom": 9.7, "centre_eV": -1.51, "lower_mark_eV": -3.1, "upper_mark_eV": -0.3}, "Th 6d": {"electrons_per_atom": 2.3, "centre_eV": null, "lower_mark_eV": null, "upper_mark_eV": -1.0}, "Th 5f": {"electrons_per_atom": 0.7, "centre_eV": -1.53, "lower_mark_eV": -4.6, "upper_mark_eV": -0.3}, "S 3p": {"electrons_per_atom": 4.7, "centre_eV": -2.42, "lower_mark_eV": -3.9, "upper_mark_eV": -0.5}}, "shares_within_0.3_eV_of_the_valence_band_top_percent": {"Cu 3d": 49, "S 3p": 42, "Th 5f": 4, "Th 6d": 2, "the rest": 2}, "shares_within_0.3_eV_of_the_conduction_band_bottom_percent": {"Th 6d": 65, "S 3p": 11, "Th 5f": 7, "Cu 3d": 2, "the rest": 15}, "shares_of_the_highest_filled_state_percent": {"Cu 3d": 49, "S 3p": 41, "Th 5f": 8, "the rest": 1}, "shares_of_the_lowest_empty_state_percent": {"Th 6d": 69, "S 3p": 11, "Cu 3d": 2, "the rest": 18}}, "structure": {"cell": {"a": 4.085, "b": 13.931, "c": 10.594}, "sites": [["K", "4c", 0, 0.256, 0.25], ["Cu", "4c", 0, 0.5314, 0.25], ["Th", "4a", 0, 0, 0], ["S", "4c", 0, 0.936, 0.25], ["S", "8f", 0, 0.3747, 0.5701]], "relaxed_in": "r²SCAN", "starting_structure": "a measured one from the Crystallography Open Database"}, "ground_state": {"method": "r²SCAN", "program": "our DFT code", "energy_above_hull_meV_per_atom": 0, "magnetic_order": "none"}, "notes_on_the_results": {"notes": ["Part of Th 6d lies far down, among the s bands, which pull its lower mark down to −12.1 eV, and can pull its centre too, which comes out at −3.93 eV, so neither is given as a value.", "The highest energy at which K 3p holds most of the states is −13.29 eV, and the next band begins 0.30 eV above that."]}, "run_times": {"this_property": ["Our DFT code, r²SCAN single point with density of states (12 atoms, 147 k-points, 1,176-point k-mesh for the density of states): 30 s on 16 vCPUs (AMD EPYC)."]}}